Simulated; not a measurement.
{"material": "amorphous AlInO₃ on GaN", "family": "amorphous insulators on GaN and silicon carbide", "design": {"channel": "GaN", "host": "Al", "guest": "In", "share": 0.5, "nitrogen": 0}, "what": "band alignment of amorphous AlInO₃ on GaN(0001)", "method": "The line-up is the mean of 10 stacks in r²SCAN, and the insulator's edges are the median of 6 vibrating cells in dielectric-dependent PBE0. All were quenched with the learned potential PET-MAD. The channel's edges are HSE06's, with spin–orbit coupling. The code is our DFT code, but for the channel's lattice and spin–orbit shift and the permittivity, which are VASP's. The interfaces are abrupt, with no interlayer. A stack has a gap if r²SCAN gives it over 0.3 eV at its one k-point. The others are averaged in, and the barriers are unsound if they are the majority. The optical permittivity is from r²SCAN in VASP.", "check_against_measurements": {"summary": "Barriers for holes were compared with 18 photoemission values from three groups, mostly of simple oxides on GaN. A change of insulator within one group's values was 0.63 eV off, against 1.03 eV for predicting no change, but among the metal oxides alone it was hardly better than predicting no change. Barriers for electrons failed the same check (1.6 eV off, no better than no change), and oxynitrides, the interface's own dipole and the other properties are unchecked.", "properties": {"barrier for holes": {"bar": "missed, with an error in a change of 0.63 eV, where 0.5 was allowed and predicting no change gives 1.03", "least_change_taken_as_resolved": "0.65 eV"}}, "failed": {"barrier for electrons": "an error in a change of 1.63 eV, against a bar of 0.50 and 1.60 for predicting no change"}}, "known_limit": "Against 12 measured cases on GaN and SiC, ten of this method's conduction edges were within about 0.8 eV, as often high as low. MgO's was about 3 eV too low, and that of an oxide of Al and Ti 1.5 eV too high. So a change in the barrier for electrons between insulators was no better than predicting none.", "caveats": ["By our own rule, a cell is partly crystallised if its cations' strongest Bragg peak is over half a perfect crystal's. Glassy ones have 0.15 to 0.4 of it, and some lie between.", "The hybrid's gaps of these glasses can miss those of real films by about 2 eV either way. Silica's is 9.9 eV against a measured 8.9 (Afanas'ev and Stesmans, 2000), and MgO's barriers on GaN are 2.3 eV for holes and 0.1 for electrons, against a measured 1.2 and 2.8 (Supardan and colleagues, 2019)."], "against_photoemission": "This very pair wasn't compared. In the check's Al₂O₃ on GaN, the insulator's conduction edge over the channel's valence edge is 0.13 eV above the median of 3 series of measurements (whose values span 0.8 eV), and the barrier for holes is within 0.1 eV of the median of 2 series of measurements (whose values span 0.8 eV). In the check's Al₀.₆₄Ti₀.₃₆O₁.₆₈ on GaN, the insulator's conduction edge over the channel's valence edge is 1.55 eV above one group's measured value, and the barrier for holes is 0.66 eV above one group's measured value. This design may miss by another amount.", "percent_of_stacks_with_a_gap": 100.0, "channel_gap_ev": 3.154, "values": {"electron_barrier_ev": -0.414, "hole_barrier_ev": 1.511, "insulator_gap_ev": 4.252, "density_g_cm3": 4.915, "optical_permittivity": 3.433}, "standard_errors_of_sampling": {"electron_barrier_ev": 0.077, "hole_barrier_ev": 0.07, "insulator_gap_ev": 0.034, "density_g_cm3": 0.044, "optical_permittivity": 0.026}, "partly_crystallised_but_counted_with_the_rest": {"stacks": "0 of 10", "cells_of_the_glass": "0 of 6"}, "definitions": "The barrier for holes is the channel's valence edge less the insulator's, and that for electrons is the insulator's conduction edge less the channel's. By our own rule, the glass's valence edge passes over one filled level for every 20 anions, which in oxides usually puts it 0.2 to 0.7 eV under the highest, and with nitrogen can put it further. Its conduction edge passes over up to as many empty levels that are spread over fewer than ten atoms.", "run_times": ["r²SCAN and HSE06 on the channel's crystal in our DFT code (4 atoms): 11 s on 16 vCPUs (Intel Xeon).", "melt, quench and vibrations of the glass with PET-MAD, 6 runs (120 atoms): 2,174 to 2,295 s each on 4 vCPUs (AMD EPYC).", "r²SCAN relaxation of the glass in our DFT code, 6 runs (120 atoms): 170 to 419 s each on 16 vCPUs (AMD EPYC).", "levels of the glass in our DFT code, once with HSE06 and twice with dielectric-dependent PBE0, 6 runs (120 atoms): 229 to 1,164 s each on 16 vCPUs (AMD EPYC, Intel Xeon).", "melt and quench of the insulator on the channel with PET-MAD, 10 runs (302 atoms): 689 to 1,858 s each on 16 vCPUs (AMD EPYC, Intel Xeon).", "r²SCAN relaxation of the stack in our DFT code, 10 runs (392 atoms): 281 to 630 s each on 16 vCPUs (AMD EPYC, Intel Xeon)."]}